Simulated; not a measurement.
{"formula": "PtBi2", "space_group": "P31m", "property": "electric field gradients and quadrupole couplings", "method": {"name": "r²SCAN+rVV10", "program": "dft", "known_error": "These runs use's own PAW data, which differ from the ground state's."}, "notes": ["Spin–orbit coupling is left out, which can move the gradients at and beside Pt and Bi. In our tests it moved some heavy elements' by next to nothing, and Bi's in Bi₂Se₃ by over half.", "We haven't compared a gradient at Pt with measurement, so the known error doesn't cover it.", "The remaining notes are on the crystal's structure and ground state.", "A real form can lie above another if it is made at high pressure or temperature. DFT can also misrank two forms, as r²SCAN puts rutile above anatase, and hcp Co above bcc."], "caution": "Some of these results are doubtful; see the notes after them.", "structure": {"cell": {"a": 6.596, "c": 6.213}, "sites": [["Pt", "3c", 0.2652, 0, 0], ["Bi", "1a", 0, 0, 0.3385], ["Bi", "2b", "1/3", "2/3", 0.2174], ["Bi", "3c", 0.6123, 0, 0.729]], "relaxed_in": "r²SCAN+rVV10", "starting_structure": "a calculated one from the Materials Project"}, "values": {"sites": {"Pt": {"Vzz_1e21_V_per_m2": 1.78, "asymmetry": 0.73}, "Bi1": {"Vzz_1e21_V_per_m2": -48.6, "asymmetry": 0.0, "Vzz_axis": "along c", "isotope": "209Bi", "quadrupole_coupling_size_MHz": 496, "highest_NQR_line_MHz": 82.6}, "Bi2": {"Vzz_1e21_V_per_m2": 7.15, "asymmetry": 0.0, "Vzz_axis": "along c", "isotope": "209Bi", "quadrupole_coupling_size_MHz": 73.0, "highest_NQR_line_MHz": 12.2}, "Bi3": {"Vzz_1e21_V_per_m2": -31.2, "asymmetry": 0.71, "Vzz_axis": "at 33° to its shortest bond (to Pt)", "isotope": "209Bi", "quadrupole_coupling_size_MHz": 318, "highest_NQR_line_MHz": 50.9}}}, "ground_state": {"method": "r²SCAN+rVV10", "program": "dft", "energy_above_hull_meV_per_atom": 51, "magnetic_order": "none"}, "notes_on_the_results": {"notes": ["The gradients are for atoms at rest. Vzz is the tensor's principal value of largest size. A coupling is the size of eQVzz/h, for the isotope's tabulated quadrupole moment Q (Stone, IAEA, INDC(NDS)-0833, 2021, and for Bi arXiv:2503.19488). A site's number counts its element's sites in the structure's order.", "By Löwdin's projections in the DFT code, Bi1's p orbital along the axis of Vzz holds 1.17 electrons, and the two across it 1.00 each on average; Bi2's p orbital along the axis of Vzz holds 1.01 electrons, and the two across it 1.03 each on average; Bi3's p orbital along the axis of Vzz holds 1.14 electrons, and the two across it 0.99 each on average. These counts move charge from anions to cations, so they compare only between sites with like neighbours, and to about 0.03 electron. In our tests an imbalance of under 0.2 electron followed the gradient poorly.", "The gradient at Pt is what is left of large parts that cancel.", "At Pt, a coarser mesh of k-points may change the gradient by up to a quarter, or by 0.04 × 10²¹ V/m² where it is small.", "The remaining notes are on the crystal's structure and ground state.", "The crystal lies 51 meV per atom above another structure of this formula, one from the Materials Project in space group Pbca."]}, "run_times": {"this_property": ["r²SCAN+rVV10 single point with electric field gradients (9 atoms, 13×13×13 k-mesh): 2.1 min on 4 vCPUs (Intel Xeon).", "r²SCAN+rVV10 single point with electric field gradients on a coarser k-mesh as a check (9 atoms, 10×10×10 k-mesh): 2.0 min on 4 vCPUs (Intel Xeon).", "r²SCAN+rVV10 single point (9 atoms, 8×8×8 k-mesh): 19 s on 16 vCPUs (AMD EPYC).", "Together these used 22 vCPU-minutes."]}}